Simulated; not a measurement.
{"formula": "Na2BaCuV2O8", "space_group": "C2/c", "property": "relaxed structure and formation energy", "method": {"name": "r²SCAN", "program": "dft", "known_error": "On oxides and halides in our tests, it missed measured formation enthalpies by 0.07 eV per atom and volumes by 1% on average. Its competing phases and elements may have used any of our builds. Put on one zero, their energies agreed within 0.13 meV per atom in nine of ten, but about one magnetic run in fifty ended in another state."}, "notes": ["The hull is built from a list of measured and predicted phases of these elements, in the same method. Most of those were relaxed by a learned potential and then loosely by DFT, which in a few left the potential's cell as it was.", "In our tests the cohesive energies of 22 transition metals missed by 0.4 eV per atom on average, and a compound carries its elements' errors in proportion.", "A label such as O1 counts that element's sites, in the structure's order.", "Our list of phases has no other structure of this formula, so none was compared.", "Its gap is called direct or indirect in the zone of the magnetic cell, which is twice as large as the crystal's primitive cell and folds its bands.", "r²SCAN can choose the wrong magnetic order, or give one to a crystal that really has none."], "caution": "Some of these results are doubtful; see the notes after them.", "structure": {"cell": {"a": 9.352, "b": 5.712, "c": 13.994, "beta": 92.92}, "sites": [["Na", "8f", 0.1608, 0.4267, 0.0882], ["Ba", "4e", 0, 0.8837, 0.25], ["Cu", "4a", 0, 0, 0], ["V", "8f", 0.1776, 0.4194, 0.3716], ["O", "8f", 0.0555, 0.1953, 0.3944], ["O", "8f", 0.1277, 0.3279, 0.9229], ["O", "8f", 0.1514, 0.1453, 0.5839], ["O", "8f", 0.1821, 0.4685, 0.253]], "relaxed_in": "r²SCAN", "before_relaxation": {"source": "a measured one from the Crystallography Open Database", "space_group": "C2/c", "cell": {"a": 9.433, "b": 5.686, "c": 14.049, "beta": 92.34}, "sites": [["Na", "8f", 0.1606, 0.442, 0.0865], ["Ba", "4e", 0, 0.9013, 0.25], ["Cu", "4a", 0, 0, 0], ["V", "8f", 0.1754, 0.4314, 0.3706], ["O", "8f", 0.0597, 0.202, 0.3963], ["O", "8f", 0.121, 0.317, 0.9219], ["O", "8f", 0.1548, 0.127, 0.5854], ["O", "8f", 0.179, 0.477, 0.2524]]}}, "values": {"formation_energy_eV_per_atom": -2.428, "energy_above_hull_meV_per_atom": 1, "cohesive_energy_eV_per_atom": 5.3, "band_gap_eV": 1.76, "gap_is_direct": false, "least_direct_gap_eV": 1.78, "density_g_per_cm3": 4.24, "volume_Å3_per_atom": 13.33, "magnetic_order": "antiferromagnetic", "kind_of_order_is_decided_in_this_method": true, "net_moment_μB_per_formula_unit": 0.0, "dimensions_of_bonding": 3, "is_polar": false, "nearest_neighbours_Å": {"V–O": 1.69, "Cu–O": 1.94, "Na–O": 2.32, "Ba–O": 2.72}, "neighbours": {"Na": "7 O (5 at 2.32 to 2.47 and 2 at 3.04 to 3.06 Å) [2 more O at 3.27 to 3.30 Å]", "Ba": "10 O at 2.72 to 3.02 Å", "Cu": "6 O (2 at 1.94, 2 at 1.98 and 2 at 2.50 Å) [CuO₆ octahedron, uneven bonds, angles 77 to 103°]", "V": "4 O (2 at 1.69, 1 at 1.73 and 1 at 1.76 Å) [VO₄ tetrahedron]", "O1": "1 V at 1.76 Å, 1 Cu at 1.94 Å (V–O–Cu 139°), 2 Na at 2.44 and 3.06 Å and 1 Ba at 2.72 Å", "O2": "1 V at 1.69 Å, 3 Na (1 at 2.39, 1 at 2.47 and 1 at 3.04 Å), 1 Cu at 2.50 Å and 1 Ba at 2.91 Å", "O3": "1 V at 1.73 Å, 1 Cu at 1.98 Å (V–O–Cu 138°), 1 Na at 2.45 Å and 1 Ba at 2.79 Å", "O4": "1 V at 1.69 Å, 1 Na at 2.32 Å and 2 Ba at 2.92 and 3.02 Å"}, "shortest_distances_of_other_pairs_Å": {"Na–Cu": 3.09, "Na–V": 3.17, "Cu–V": 3.46, "Ba–V": 3.52, "Ba–Cu": 3.56, "Na–Na": 3.66, "Na–Ba": 3.81}, "lowest_mixture_of_other_formulas": [{"formula": "Na4V2O7", "space_group": "C2/c", "share_of_atoms": 0.464, "formation_energy_eV_per_atom": -2.414, "structure_is_from": "the Materials Project"}, {"formula": "Ba2V2O7", "space_group": "P-1", "share_of_atoms": 0.393, "formation_energy_eV_per_atom": -3.049, "structure_is_from": "the Materials Project"}, {"formula": "CuO", "space_group": "C2/c", "share_of_atoms": 0.143, "formation_energy_eV_per_atom": -0.771, "structure_is_from": "the Materials Project"}], "energy_above_that_mixture_meV_per_atom": 1}, "measured": ["Measured at an unlisted temperature: a = 9.433 Å, b = 5.686 Å, c = 14.049 Å and β = 92.34° (Zeitschrift für anorganische und allgemeine Chemie, 1992; COD 2002598). The relaxed volume is 0.8% smaller. In the measured cell, the relaxed fractional coordinates put every atom within 0.12 Å of its measured place.", "The measured Néel temperature of its Cu atoms is about 0.25 K, in a field of about 6.9 T, from NMR spin-lattice relaxation, on a polycrystal (Sebastian et al., arXiv:2101.05120, 2021).", "The measured Weiss temperature is about −3 K, by magnetic susceptibility, on a polycrystal (Sebastian et al., arXiv:2101.05120, 2021).", "Measured: volume 13.44 Å³/atom (diffraction)."], "notes_on_the_results": {"notes": ["DFT reaches this structure both by itself and after a learned potential has taken the relaxation's first steps. No distortion of lower symmetry was looked for, except any that an order of spins or orbitals brings, so the crystal may be unstable against one.", "Through its 7 O, Na shares faces with 2 Ba, edges with 2 Na, 3 Cu and 2 V, and corners with 4 Na, 2 Ba and 3 V. Through its 10 O, Ba shares faces with 4 Na and 2 Cu, edges with 4 V, and corners with 4 Na, 4 Ba and 2 V. Through its 6 O, Cu shares faces with 2 Ba, edges with 6 Na, and corners with 6 V. Through its 4 O, V shares edges with 2 Na and 2 Ba, and corners with 3 Na, 1 Ba and 3 Cu.", "The formation energy is relative to bcc Na, bcc Ba, fcc Cu, bcc V and O₂ molecules.", "The relaxed crystal is itself among the listed phases, one from the Materials Project, and the Materials Project or the COD lists a sample in its space group.", "Without a U, the gap in r²SCAN of a compound with moments on an open d shell can be several times too narrow."]}, "run_times": {"relaxation_and_ground_state": ["The learned potential PET-OMat, first guess at the structure, which DFT may not use (28 atoms): 10 s on 4 vCPUs (Intel Xeon).", "r²SCAN single point, 13 runs: from 13 s (28 atoms, 24 k-points, light settings) to 4.0 min (56 atoms, 64 k-points, spin-polarised) on 4 vCPUs, summing to 15 min.", "r²SCAN single point, 6 runs (spin-polarised): from 10 s (28 atoms, 24 k-points, light settings) to 3.8 min (112 atoms, 32 k-points) on 16 vCPUs, summing to 5.2 min.", "r²SCAN single point, 2 runs (56 atoms, spin-polarised, light settings): 4 s (16 k-points) and 4 s (21 k-points) on one H100 GPU.", "r²SCAN relaxation (28 atoms, 24 k-points, spin-polarised, 6 steps): 31 s on 16 vCPUs (AMD EPYC).", "r²SCAN relaxation (28 atoms, 24 k-points, spin-polarised, 5 steps): 4 s on one H100 GPU.", "r²SCAN single point with band energies (56 atoms, 64 k-points, bands at 47 k-points, spin-polarised): 1.8 min on 16 vCPUs (AMD EPYC).", "r²SCAN single point with band energies (56 atoms, 64 k-points, bands at 27 k-points, spin-polarised): 5 s on one H100 GPU.", "Together these used 3.0 vCPU-hours and 17 s of an H100."]}}